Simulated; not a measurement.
{"series": "AlN with 12 X on cation sites, in a cell of 48 formula units, with the dopants in quasi-random arrangement 2, stress-free", "what_changes": "the element X", "about": "These values are gathered from the members' own records, and the series may have further members that aren't given here. A pair of members is compared in the methods that have both. The methods disagree on it if two put it in opposite orders, each by more than any stated margin, and it's otherwise too close to tell if one is within that margin. Signs are counted likewise. A percentage is null where the mean size is within the margin. Agreement between methods doesn't show that they're right.", "quantities": [{"quantity": "the rock salt phase's energy over the wurtzite phase's, in meV per formula unit", "methods_and_checks": ["DFT, from structures that the learned potential PET-MAD proposed. Each semilocal functional has its own relaxations, and any other method is a single point on those of r²SCAN+rVV10. Rock salt's cations are always quasi-random. The nearest checks against measurements follow, for r²SCAN+rVV10. The dopant's share past which rock salt is lower than wurtzite, against where it first appears in films: 33% off on 4 values (mark 25%). This missed our marks. It's 49% against 35 to 40% in AlScN, 37% against 58% in ZnMgO, and 19% against 30% in AlCrN."], "members": [{"member": "Sc", "r²SCAN+rVV10": 167.7, "r²SCAN": 212.3, "PBEsol": 83.7, "LDA": 63.2, "HSE06": 169.8}, {"member": "B", "r²SCAN+rVV10": 426.3, "r²SCAN": 443.0, "PBEsol": 378.6, "LDA": 385.6, "HSE06": 426.8}, {"member": "Y", "r²SCAN+rVV10": 369.2, "r²SCAN": 401.8, "PBEsol": 281.6, "LDA": 276.8, "HSE06": 371.5}, {"member": "La", "note": "No value, as the rock salt phase distorted past our own limit of 0.40 Å rms."}, {"member": "In", "r²SCAN+rVV10": 527.8, "r²SCAN": 573.4, "PBEsol": 454.6, "LDA": 454.9, "HSE06": 546.8}], "agreement": {"margin": 2.0, "all methods": {"on_each_member's_sign": {"agree": 4, "disagree": 0}, "on_each_pair's_order": {"agree": 6, "disagree": 0}}, "r²SCAN against r²SCAN+rVV10": {"on_each_member's_sign": {"agree": 4, "disagree": 0}, "on_each_pair's_order": {"agree": 6, "disagree": 0}, "mean_difference": 34.9, "mean_absolute_difference_as_percent_of_the_mean_size": 9.4, "mean_absolute_difference_in_changes_between_members_as_percent_of_their_mean_size": 8.7}, "PBEsol against r²SCAN+rVV10": {"on_each_member's_sign": {"agree": 4, "disagree": 0}, "on_each_pair's_order": {"agree": 6, "disagree": 0}, "mean_difference": -73.1, "mean_absolute_difference_as_percent_of_the_mean_size": 19.6, "mean_absolute_difference_in_changes_between_members_as_percent_of_their_mean_size": 11.5}, "LDA against r²SCAN+rVV10": {"on_each_member's_sign": {"agree": 4, "disagree": 0}, "on_each_pair's_order": {"agree": 6, "disagree": 0}, "mean_difference": -77.6, "mean_absolute_difference_as_percent_of_the_mean_size": 20.8, "mean_absolute_difference_in_changes_between_members_as_percent_of_their_mean_size": 18.5}, "HSE06 against r²SCAN+rVV10": {"on_each_member's_sign": {"agree": 4, "disagree": 0}, "on_each_pair's_order": {"agree": 6, "disagree": 0}, "mean_difference": 5.98, "mean_absolute_difference_as_percent_of_the_mean_size": 1.6, "mean_absolute_difference_in_changes_between_members_as_percent_of_their_mean_size": 4.9}}}, {"quantity": "the wurtzite phase's gap, in eV", "methods_and_checks": ["DFT, from structures that the learned potential PET-MAD proposed. Each semilocal functional has its own relaxations, and any other method is a single point on those of r²SCAN+rVV10. The gap counts a defect's level. The nearest checks against measurements follow. The HSE06 gap, against AlScN, AlBN, AlYN and ZnMgO films: 12% off on 13 values (mark 10%); the changes are 39% off; 7 of 8 go the right way. This missed our marks."], "members": [{"member": "Sc", "r²SCAN+rVV10": 4.09, "r²SCAN": 4.12, "PBEsol": 3.58, "LDA": 3.56, "HSE06": 4.95}, {"member": "B", "r²SCAN+rVV10": 5.2, "r²SCAN": 5.22, "PBEsol": 4.45, "LDA": 4.61, "HSE06": 5.98}, {"member": "Y", "r²SCAN+rVV10": 3.5, "r²SCAN": 3.53, "PBEsol": 2.92, "LDA": 3.09, "HSE06": 4.24}, {"member": "La", "r²SCAN+rVV10": 2.26, "r²SCAN": 2.3, "PBEsol": 1.79, "LDA": 1.84, "HSE06": 3.03}, {"member": "In", "r²SCAN+rVV10": 2.92, "r²SCAN": 2.93, "PBEsol": 2.4, "LDA": 2.59, "HSE06": 3.7}], "agreement": {"margin": 0.03, "all methods": {"on_each_member's_sign": {"agree": 5, "disagree": 0}, "on_each_pair's_order": {"agree": 10, "disagree": 0}}, "r²SCAN against r²SCAN+rVV10": {"on_each_member's_sign": {"agree": 5, "disagree": 0}, "on_each_pair's_order": {"agree": 10, "disagree": 0}, "mean_difference": 0.026, "mean_absolute_difference_as_percent_of_the_mean_size": 0.7, "mean_absolute_difference_in_changes_between_members_as_percent_of_their_mean_size": 1.0}, "PBEsol against r²SCAN+rVV10": {"on_each_member's_sign": {"agree": 5, "disagree": 0}, "on_each_pair's_order": {"agree": 10, "disagree": 0}, "mean_difference": -0.566, "mean_absolute_difference_as_percent_of_the_mean_size": 15.7, "mean_absolute_difference_in_changes_between_members_as_percent_of_their_mean_size": 8.9}, "LDA against r²SCAN+rVV10": {"on_each_member's_sign": {"agree": 5, "disagree": 0}, "on_each_pair's_order": {"agree": 10, "disagree": 0}, "mean_difference": -0.456, "mean_absolute_difference_as_percent_of_the_mean_size": 12.7, "mean_absolute_difference_in_changes_between_members_as_percent_of_their_mean_size": 9.1}, "HSE06 against r²SCAN+rVV10": {"on_each_member's_sign": {"agree": 5, "disagree": 0}, "on_each_pair's_order": {"agree": 10, "disagree": 0}, "mean_difference": 0.786, "mean_absolute_difference_as_percent_of_the_mean_size": 21.9, "mean_absolute_difference_in_changes_between_members_as_percent_of_their_mean_size": 3.5}}}, {"quantity": "the barrier to uniform reversal by the layered hexagonal structure, in meV per formula unit", "methods_and_checks": ["DFT, from structures that the learned potential PET-MAD proposed. Each semilocal functional has its own relaxations, and any other method is a single point on those of r²SCAN+rVV10. A barrier is its top over the starting state, so it leaves out the larger climb from any lower structure on the way. Barriers have no measured values. The nearest checks against measurements follow, for r²SCAN+rVV10. The steepest slope of a uniform reversal's energy against its polarisation, in stress-free cells, against alloy films' coercive fields: 4.0 times as large on 9 values (mark 50%). This missed our marks. In clamped AlScN it's 6 times. Films switch by nuclei and moving walls. That slope's relative changes, against those of coercive fields: the changes are 39% off; 12 of 14 go the right way. This met our marks."], "members": [{"member": "Sc", "r²SCAN+rVV10": 111.7, "r²SCAN": 121.0, "PBEsol": 80.5, "LDA": 75.0, "HSE06": 109.8}, {"member": "B", "r²SCAN+rVV10": 323.4, "r²SCAN": 321.0, "PBEsol": 311.1, "LDA": 322.4, "HSE06": 325.6}, {"member": "Y", "r²SCAN+rVV10": 208.2, "r²SCAN": 215.9, "PBEsol": 164.5, "LDA": 165.2, "HSE06": 201.4}, {"member": "La", "r²SCAN+rVV10": 248.2, "r²SCAN": 251.6, "PBEsol": 208.2, "LDA": 210.7, "HSE06": 242.5}, {"member": "In", "r²SCAN+rVV10": 326.2, "r²SCAN": 335.4, "PBEsol": 296.0, "LDA": 301.8, "HSE06": 328.6}], "agreement": {"margin": 2.0, "all methods": {"on_each_member's_sign": {"agree": 5, "disagree": 0}, "on_each_pair's_order": {"agree": 9, "disagree": 1}}, "r²SCAN against r²SCAN+rVV10": {"on_each_member's_sign": {"agree": 5, "disagree": 0}, "on_each_pair's_order": {"agree": 10, "disagree": 0}, "mean_difference": 5.44, "mean_absolute_difference_as_percent_of_the_mean_size": 2.6, "mean_absolute_difference_in_changes_between_members_as_percent_of_their_mean_size": 5.4}, "PBEsol against r²SCAN+rVV10": {"on_each_member's_sign": {"agree": 5, "disagree": 0}, "on_each_pair's_order": {"agree": 9, "disagree": 1}, "mean_difference": -31.5, "mean_absolute_difference_as_percent_of_the_mean_size": 12.9, "mean_absolute_difference_in_changes_between_members_as_percent_of_their_mean_size": 13.3}, "LDA against r²SCAN+rVV10": {"on_each_member's_sign": {"agree": 5, "disagree": 0}, "on_each_pair's_order": {"agree": 9, "disagree": 1}, "mean_difference": -28.5, "mean_absolute_difference_as_percent_of_the_mean_size": 11.7, "mean_absolute_difference_in_changes_between_members_as_percent_of_their_mean_size": 17.8}, "HSE06 against r²SCAN+rVV10": {"on_each_member's_sign": {"agree": 5, "disagree": 0}, "on_each_pair's_order": {"agree": 10, "disagree": 0}, "mean_difference": -1.96, "mean_absolute_difference_as_percent_of_the_mean_size": 1.6, "mean_absolute_difference_in_changes_between_members_as_percent_of_their_mean_size": 4.8}}}, {"quantity": "the barrier on the lowest free path found, in meV per formula unit", "methods_and_checks": ["DFT, from structures that the learned potential PET-MAD proposed. Each semilocal functional has its own relaxations, and any other method is a single point on those of r²SCAN+rVV10. A barrier is its top over the starting state, so it leaves out the larger climb from any lower structure on the way. On a free path the rows of atoms needn't reverse in step, so its barrier depends on the cell's size. The main method is r²SCAN+rVV10. The other methods have only the saddle that is highest in the main one. Barriers have no measured values. The nearest checks against measurements follow, for r²SCAN+rVV10. The steepest slope of a uniform reversal's energy against its polarisation, in stress-free cells, against alloy films' coercive fields: 4.0 times as large on 9 values (mark 50%). This missed our marks. In clamped AlScN it's 6 times. Films switch by nuclei and moving walls. That slope's relative changes, against those of coercive fields: the changes are 39% off; 12 of 14 go the right way. This met our marks."], "members": [{"member": "Sc", "r²SCAN+rVV10": 71.1, "r²SCAN": 68.8, "PBEsol": 68.0, "LDA": 70.1, "HSE06": 68.1}, {"member": "B", "r²SCAN+rVV10": 77.5, "r²SCAN": 73.0, "PBEsol": 78.1, "LDA": 83.2, "HSE06": 74.8}, {"member": "Y", "r²SCAN+rVV10": 50.7, "r²SCAN": 47.5, "PBEsol": 50.7, "LDA": 53.3, "HSE06": 47.0}, {"member": "La", "r²SCAN+rVV10": 14.9, "r²SCAN": 11.4, "PBEsol": 18.7, "LDA": 20.0, "HSE06": 11.4}, {"member": "In", "r²SCAN+rVV10": 93.5, "r²SCAN": 89.3, "PBEsol": 90.5, "LDA": 94.9, "HSE06": 89.1}], "agreement": {"margin": 2.0, "all methods": {"on_each_member's_sign": {"agree": 5, "disagree": 0}, "on_each_pair's_order": {"agree": 10, "disagree": 0}}, "r²SCAN against r²SCAN+rVV10": {"on_each_member's_sign": {"agree": 5, "disagree": 0}, "on_each_pair's_order": {"agree": 10, "disagree": 0}, "mean_difference": -3.54, "mean_absolute_difference_as_percent_of_the_mean_size": 5.8, "mean_absolute_difference_in_changes_between_members_as_percent_of_their_mean_size": 2.9}, "PBEsol against r²SCAN+rVV10": {"on_each_member's_sign": {"agree": 5, "disagree": 0}, "on_each_pair's_order": {"agree": 10, "disagree": 0}, "mean_difference": -0.34, "mean_absolute_difference_as_percent_of_the_mean_size": 3.4, "mean_absolute_difference_in_changes_between_members_as_percent_of_their_mean_size": 9.5}, "LDA against r²SCAN+rVV10": {"on_each_member's_sign": {"agree": 5, "disagree": 0}, "on_each_pair's_order": {"agree": 10, "disagree": 0}, "mean_difference": 2.76, "mean_absolute_difference_as_percent_of_the_mean_size": 5.1, "mean_absolute_difference_in_changes_between_members_as_percent_of_their_mean_size": 9.3}, "HSE06 against r²SCAN+rVV10": {"on_each_member's_sign": {"agree": 5, "disagree": 0}, "on_each_pair's_order": {"agree": 10, "disagree": 0}, "mean_difference": -3.46, "mean_absolute_difference_as_percent_of_the_mean_size": 5.6, "mean_absolute_difference_in_changes_between_members_as_percent_of_their_mean_size": 2.2}}}, {"quantity": "the polarisation that reverses by the layered hexagonal structure, in μC/cm²", "methods_and_checks": ["DFT, from structures that the learned potential PET-MAD proposed. Each semilocal functional has its own relaxations, and any other method is a single point on those of r²SCAN+rVV10. The nearest checks against measurements follow, for r²SCAN+rVV10. The polarisation, against the remanent one of AlScN, AlBN, AlYN, AlGdN, GaScN and ZnMgO films: 7% off on 15 values (mark 10%); the changes are 37% off; 6 of 6 go the right way. This met our marks."], "members": [{"member": "Sc", "r²SCAN+rVV10": 116.7, "r²SCAN": 117.1, "PBEsol": 115.5, "LDA": 116.5}, {"member": "B", "r²SCAN+rVV10": 147.7, "r²SCAN": 147.4, "PBEsol": 146.7, "LDA": 149.0}, {"member": "Y", "r²SCAN+rVV10": 111.2, "r²SCAN": 111.2, "PBEsol": 110.1, "LDA": 111.6}, {"member": "La", "r²SCAN+rVV10": 111.3, "r²SCAN": 110.7, "PBEsol": 110.8, "LDA": 112.7}, {"member": "In", "r²SCAN+rVV10": 127.5, "r²SCAN": 127.1, "PBEsol": 127.2, "LDA": 129.4}], "agreement": {"margin": 0.3, "all methods": {"on_each_member's_sign": {"agree": 5, "disagree": 0}, "on_each_pair's_order": {"agree": 9, "disagree": 1}}, "r²SCAN against r²SCAN+rVV10": {"on_each_member's_sign": {"agree": 5, "disagree": 0}, "on_each_pair's_order": {"agree": 9, "disagree": 0, "too_close_to_tell": 1}, "mean_difference": -0.18, "mean_absolute_difference_as_percent_of_the_mean_size": 0.3, "mean_absolute_difference_in_changes_between_members_as_percent_of_their_mean_size": 2.7}, "PBEsol against r²SCAN+rVV10": {"on_each_member's_sign": {"agree": 5, "disagree": 0}, "on_each_pair's_order": {"agree": 9, "disagree": 0, "too_close_to_tell": 1}, "mean_difference": -0.82, "mean_absolute_difference_as_percent_of_the_mean_size": 0.7, "mean_absolute_difference_in_changes_between_members_as_percent_of_their_mean_size": 2.7}, "LDA against r²SCAN+rVV10": {"on_each_member's_sign": {"agree": 5, "disagree": 0}, "on_each_pair's_order": {"agree": 9, "disagree": 0, "too_close_to_tell": 1}, "mean_difference": 0.96, "mean_absolute_difference_as_percent_of_the_mean_size": 0.8, "mean_absolute_difference_in_changes_between_members_as_percent_of_their_mean_size": 5.8}}}]}